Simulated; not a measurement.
{"formula": "Ti2TaSi2", "space_group": "P4/mbm", "property": "optical response and colour of a metal", "method": {"name": "r²SCAN", "program": "dft", "known_error": "In our tests on 21 metals, its reflectance near 633 nm missed the measured one by 4 percentage points in the median, but by 19 to 28 in copper, TiN and AuAl₂, and in an earlier test by 38 in VN."}, "notes": ["The spectrum is that of independent particles, without local fields or spin–orbit coupling. The free electrons' damping isn't calculated, but taken as 0.1 eV. The transitions between bands are smeared by 0.1 eV, and their lifetimes, which would smooth peaks and dips, are left out.", "A reflectance is a flat surface's at normal incidence, and the colour is that of its mirror reflection in daylight. They and ε are means over polarisations. The film is free-standing and has that mean ε, and the sunlight is AM1.5G. The sphere is far smaller than the wavelength, and a value for a range is a mean over photon energy.", "The lowest plasmon is taken as the first energy at which ε₁ rises through zero with an ε₂ under 2, or under 5 if that zero is sharp. The strongest peak of energy loss can lie far higher. Over 8 eV ε₁ often grazes zero, so the plasmon can be many eV wide, and another zero could have counted. Its energy hasn't been tested against measurement."], "structure": {"cell": {"a": 6.684, "c": 3.403}, "sites": [["Ti", "4g", 0.1727, 0.6727, 0], ["Ta", "2b", 0, 0, 0.5], ["Si", "4h", 0.3739, 0.8739, 0.5]], "relaxed_in": "r²SCAN", "starting_structure": "a calculated one from the Open Quantum Materials Database"}, "values": {"unscreened_plasma_energy_of_free_electrons_eV": 3.54, "least_unscreened_plasma_energy_over_polarisations_eV": 3.23, "polarisation_of_plasmon_and_onset": "along c", "lowest_plasmon_eV": 19.64, "interband_onset_eV": null, "reflectance_percent": {"450 nm": 46, "550 nm": 50, "633 nm": 50, "650 nm": 51}, "permittivity_at_633_nm": {"ε1": 2.3, "ε2": 18}, "interband_ε2": {"0.5 eV": 59, "0.75 eV": 33, "1 eV": 34, "1.25 eV": 31, "1.5 eV": 25, "2 eV": 18, "3 eV": 16, "5 eV": 8.7}, "colour_CIELAB": {"L*": 76, "a*": 0, "b*": 3, "C*": 3}, "sunlight_absorbed_by_an_opaque_piece_percent": 45, "daylight_through_a_10_nm_film_percent": 25, "width_of_hyperbolic_range_eV": 0.0, "absorption_of_a_small_sphere_in_water_um2_per_um3": {"400 to 700 nm": 14, "700 to 1350 nm": 5.1}, "mean_interband_ε2_from_800_to_2500_nm": 34}, "ground_state": {"method": "r²SCAN", "program": "dft", "energy_above_hull_meV_per_atom": 0, "magnetic_order": "none"}, "notes_on_the_results": {"notes": ["The free electrons' plasma energy is 3.54 eV (3.2 across c and 4.1 along c). The plasmon is given for light polarised along c, where the crystal conducts best. That polarisation's ε₁ first rises through zero at 0.84 eV, but with an ε₂ of 24 that is too damped to count as a plasmon. The lowest zero that is sharp, or has little loss, is the plasmon at 19.64 eV.", "Up to 8 eV, the mean ε₂ of the transitions between bands has a local peak of 13 at 6.1 eV. For light polarised along c, the ε₂ of the transitions between bands is already over 1 at 0.3 eV, the lowest energy that is looked at, so no onset is given. A clear window, in which it stays under 1 just above the plasmon, is looked for only where the plasmon lies under 5 eV.", "Between 0.5 and 5 eV, a small sphere of it in water absorbs with its most prominent peak at 4.88 eV, where its cross-section for each volume is 47 μm² per μm³ and ε is 0.76 + 8.7i for the polarisation that absorbs most. The sphere's plasmon needs ε₁ near −3.5 and a small ε₂.", "From 1.29 eV to 1.83 eV, ε₁ is negative for one polarisation and positive for another, and that is the widest of several such stretches. But to count as hyperbolic it has to be larger in size than ε₂ in both, and no such range is 0.05 eV wide. Within that stretch it comes nearest at 1.52 eV, where ε is −2.3 + 26i across c and 4.9 + 23i along c."]}, "run_times": {"this_property": ["r²SCAN single point with independent-particle optics (10 atoms, 400 k-points, 200-point k-mesh for the optics, 123 bands, k·p interpolation between the k-points): 60 s on 4 vCPUs (AMD EPYC)."]}}